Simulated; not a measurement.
{"formula": "Ag2SiS3", "space_group": "Cc", "property": "lattice thermal conductivity", "of": {"temperature_K": 300}, "method": {"name": "the phonons' Boltzmann equation by relaxation times, with three-phonon and isotope scattering, and wave-like tunnelling between branches, on forces from r²SCAN", "program": "The DFT code and phono3py 4.13, with our own scripts for the force constants", "known_error": "In our tests near 300 K, some in PBEsol, crystals that were too anharmonic for this method or had imaginary modes came out at 0.3 to 4 times the measured value."}, "notes": ["The crystal is taken as perfectly ordered, and any mixing of its elements on one kind of site, as in a solid solution, would usually lower the conductivity, and greatly if their masses differ widely.", "An element's sites are numbered in the order in which the structure lists them.", "Wavevectors q are in the reciprocal axes of the conventional cell. After ≡ comes the shortest equivalent one.", "The remaining notes are on the crystal's structure and ground state.", "r²SCAN puts Cu's and Ag's filled d levels too high, so such a compound's gap is typically 0.6 to 1.1 eV too narrow, and can close."], "caution": "Some of these results are doubtful; see the notes after them.", "structure": {"cell": {"a": 6.601, "b": 12.344, "c": 6.428, "beta": 103.86}, "sites": [["Ag", "4a", 0, 0.0999, 0], ["Ag", "4a", 0.0319, 0.2621, 0.5146], ["Si", "4a", 0.4778, 0.0792, 0.4841], ["S", "4a", 0.1036, 0.4399, 0.3373], ["S", "4a", 0.1292, 0.282, 0.9156], ["S", "4a", 0.1543, 0.0806, 0.4098]], "relaxed_in": "r²SCAN", "starting_structure": "a calculated one from the Open Quantum Materials Database"}, "values": {"conductivity_W_per_m_K": null}, "ground_state": {"method": "r²SCAN", "program": "dft", "energy_above_hull_meV_per_atom": 14, "magnetic_order": "none"}, "notes_on_the_results": {"notes": ["The conductivity isn't settled, since the fitted force constants give imaginary phonons, among them one of 5i cm⁻¹ at the zone-boundary point q = (1, 0, 0) ≡ (0, 1, 0) (in the Brillouin zone of Cc), with 86% of its kinetic energy on Ag (63% on Ag2 and 23% on Ag1) and 14% on S, which may be the fit's error or a real instability.", "With the imaginary modes simply left out, phono3py gives 0.39 W/(m K) at 300 K, as a mean over directions, with principal values from 0.34 to 0.47. That is by relaxation times and tunnelling, and without four-phonon scattering. It may be far off, and counts as no value. In our test in DFT, five real crystals with modes of up to 110i cm⁻¹ came out at 0.3 to 1.9 times their measured conductivities.", "Its harmonic spectrum, by frozen waves, leaves it unsettled whether any mode is imaginary. The lowest came out at 5i cm⁻¹ at the zone-boundary point q = (1, 0, 0) ≡ (0, 1, 0).", "The remaining notes are on the crystal's structure and ground state.", "Started from a learned potential's guess instead, DFT relaxes the crystal into another form, with space group Cc and 20.89 Å³ per atom, which is 10 meV per atom lower.", "Another structure of this formula, one from the Materials Project in space group P2_1/c, lies 11 meV per atom below the crystal."]}, "run_times": {"this_property": ["Drawing of randomly displaced supercells: 1 s on 4 vCPUs (AMD EPYC).", "r²SCAN single point, 130 runs: from 6 s (60 atoms, 4 k-points) to 23 s (60 atoms, 12 k-points) on 16 vCPUs, summing to 26 min.", "r²SCAN single point, 16 runs (36 atoms): from 21 s to 31 s (both of those: 9 k-points) on 4 vCPUs (AMD EPYC), summing to 6.8 min.", "r²SCAN DFPT permittivity and Born charges with their ground state (12 atoms, 80 k-points, further k-points of its own for the field's response): 59 s on 16 vCPUs (AMD EPYC).", "phono3py, harmonic phonons, after a fit of force constants to given forces (12 atoms, 810 q-points): 2.3 min on 16 vCPUs (Intel Xeon).", "phono3py, phonon Boltzmann transport by relaxation times with three-phonon scattering, after a fit of force constants to given forces (12 atoms, 810 q-points): 6.8 min on 16 vCPUs (AMD EPYC).", "Together these used 10 vCPU-hours."]}}